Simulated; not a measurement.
{"formula": "ZnS", "space_group": "F-43m", "property": "relaxed structure and ground state", "method": {"name": "BEEF-vdW", "program": "VASP 6.6.1", "in_general": "The crystal is relaxed with density functional theory in VASP, a plane-wave PAW code, using BEEF-vdW, a nonlocal van der Waals functional that was trained on molecules, solids and surfaces, with spin. DFT starts from a learned potential's guess (PET-MAD or PET-OMat) where that lies near the starting structure, and from the starting structure too where the guess goes far. A few collinear magnetic orders are tried wherever a moment survives, and the relaxation keeps the starting symmetry unless such an order lowers it. All this is at 0 K, for perfectly ordered crystals, without zero-point energy, spin–orbit coupling or a Hubbard U. VASP gives the energies, forces and stresses, and our own optimiser moves the atoms and the cell, with the stress corrected for the finite cutoff."}, "structure": {"cell": {"a": 5.472}, "sites": [["Zn", "4a", 0, 0, 0], ["S", "4c", 0.25, 0.25, 0.25]], "relaxed_in": "BEEF-vdW", "starting_structure": "a measured one from the Crystallography Open Database", "before_relaxation": {"space_group": "F-43m", "cell": {"a": 5.409}, "sites": [["Zn", "4a", 0, 0, 0], ["S", "4c", 0.25, 0.25, 0.25]]}}, "values": {"volume_Å3_per_atom": 20.48, "density_g_per_cm3": 3.95, "formation_energy_eV_per_atom": -0.845, "band_gap_eV": 2.07, "least_direct_gap_eV": 2.07, "magnetic_order": "none"}, "measured": ["Measured at an unlisted temperature: a = 5.409 Å (Skinner, American Mineralogist 46, 1399, 1961; COD 9000107). The relaxed volume is 3.5% larger."], "notes_on_the_results": {"notes": ["Relaxed ZnS: space group F-43m, 2 atoms in the primitive cell, 20.48 Å³ per atom, 3.95 g/cm³", "Neighbours: Zn has 4 S at 2.37 Å [ZnS₄ tetrahedron]. S has 4 Zn at 2.37 Å. The shortest Zn–Zn distance is 3.87 Å.", "Formation energy: −0.845 eV per atom, from hcp Zn (space group P6_3/mmc) and orthorhombic S₈ (space group Fddd).", "Magnetism: no moments survive from a start with parallel spins.", "Band gap (BEEF-vdW): 2.07 eV, direct, at Γ."]}, "run_times": {"this_calculation": ["VASP, BEEF-vdW single point, 2 runs (2 atoms): 9 s (5×5×5 k-mesh, spin-polarised, light settings) and 10 s (8×8×8 k-mesh) on 16 vCPUs (AMD EPYC).", "The learned potential PET-OMat, finite-difference Hessian to precondition DFT's relaxation (2 atoms): 9 s on 4 vCPUs (Intel Xeon).", "VASP, BEEF-vdW relaxation (2 atoms, 5×5×5 k-mesh, 3 steps): 19 s on 16 vCPUs (AMD EPYC).", "VASP, BEEF-vdW single point with band energies (2 atoms, 6×6×6 k-mesh, bands at 70 k-points): 17 s on 16 vCPUs (AMD EPYC).", "Together these used 15 vCPU-minutes."]}}